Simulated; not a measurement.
{"film": "amorphous In–Ga oxide (In:Ga = 1:5)", "defect": "one added H", "method": "Plane-wave PAW DFT in VASP 6.6.1, with the potentials In_d, Ga_d_GW, Zn, O and H, at 450 eV, in a periodic amorphous cell of about 72 metal atoms, made self-consistent at the one k-point (¼, ¼, ¼). Each run begins with a rough one in PBEsol, which in a charged cell gives a BRMIX warning, as it starts from neutral atoms. Every run is a single point at a structure that r²SCAN relaxed in our DFT code, in a cell that a learned potential had quenched. A defect's structure is a minimum from a search about one site. It needn't be the lowest there, nor its charge the stable one. The cell has one defect for about 100 O, and a uniform background cancels any charge. Its O are matched to the perfect film's by the least movement, which also names any vacant site, and a distance from the defect is from the nearest of that site and its H. r²SCAN and LAK are meta-GGAs, and HSE06 is a screened hybrid. A shift is a core electron's binding energy, as XPS sees it, less its element's mean in the perfect cell. An initial-state shift has no hole, and is that of the depth of r²SCAN's 1s level, for the metals too. A shift with the hole comes from the cost in total energy of taking an electron from one atom's O 1s, In 3d, Ga 2p or Zn 2p shell and out of the cell, while the valence electrons relax, without spin, and the atoms and the other core electrons are held. That cost less the 1s level's depth is set against its mean over eight O, or two atoms of that metal, drawn at random from the perfect cell, and the difference is added to the initial-state shift. A defect's cell is aligned with the perfect one on the levels of the half of the atoms that lie furthest from the defect. The atoms described are any hydroxyl's O, the nearest metal to any H on metal and, where electrons are trapped, the nearby metal or pair of metals whose spheres gain most s electrons in r²SCAN. Beside an H, those must also match the metals that hold the electrons in our DFT code. If that leaves no O or no metal, the most changed one is added, which is that within 4 Å whose 1s level the defect moves most, up or down. In, Ga and Zn count as bonded to O within 2.65, 2.35 and 2.5 Å, and to H within 2.45, 2.2 and 2.25, and H to O within 1.3.", "film's_making": "The film is modelled by 8 cubic, periodic and stoichiometric cells of 180 atoms, with no surface and no hydrogen of their own. A learned potential cooled each from a melt, at 10 K/ps from 1,900 to 700 K, at no pressure. r²SCAN relaxed the cells to zero pressure, though a cube keeps a shear stress of about 1 GPa, and aged them: it put a vacancy (neutral, and +2) or a proton at each O, or a hydride beside each metal atom, relaxed, undid that and relaxed again, and kept any form that was over 0.04 eV lower with no O–O or metal–metal bond. A wider search can still find lower ones. A sputtered or ALD film isn't made so, and its structure may differ.", "known_errors": "An initial-state shift can have the wrong sign beside a defect: in our first 450 or so defects, r²SCAN's hole added 0.4 to 1.0 eV at a hydroxyl, and took 0.3 to 1.0 eV from a metal with trapped electrons, 0.2 ± 0.1 from a hydride's metal and 0.1 ± 0.2 from an O beside a vacancy. Beside a charged defect that was alone, with no free carriers, the shifts would be roughly 0.2 eV higher for each positive charge and lower for each negative one, which can be 100% of them, and that isn't added. The few drawn atoms leave the zero of the shifts with a hole unsure by about 0.04 eV, or 8% of a shift of 0.5 eV. In five defects' cells, a cutoff of 600 eV or four k-points moved r²SCAN's shifts by at most 0.01 eV, or 2% of their mean size. Between gases, such shifts were within about 5% of those of PySCF with all electrons, though each metal had only two or three gases. No larger cell was tried, and no second code has repeated a film.", "lab_check": "Against hydroxyls' measured O 1s shifts in eight crystalline hydroxides and oxyhydroxides, r²SCAN's were 14% (0.16 eV) off on average, mostly too small, which passes our bar of 25%. LAK's and HSE06's were 12% off. In amorphous InGaZnO₄, ZnGa₂O₄ and ZnAl₂O₄, seven separations of O 1s from a metal's line, less the same in that metal's own oxide, were 92% (0.23 eV) off in r²SCAN, which misses that bar, though the sources themselves scatter by 0.1 to 0.3 eV. The shifts of metal–metal bonds in GaSe and InSe had the right sign and were 33% too small, but are too few for a test. No shift at a vacancy or a hydride was checked.", "series": "XPS shifts: added H atoms in amorphous In–Ga oxide (In:Ga = 1:5)", "cell": {"name": "cell 2, site 98", "atoms_with_no_defect": "In12 Ga60 O108", "side_Å": 12.98, "film's_density_g/cm³": 5.5}, "charge": "−1", "hydrogen_is": "a hydroxyl", "atoms_within_4_Å_of_the_defect_or_described_below,_by_their_numbers_in_this_cell,_xyz_in_Å": "H 180: 0.00 0.00 0.00; O 134: 0.28 0.83 -0.53; O 81: -0.58 -1.36 0.36; Ga 62: 0.40 0.35 -2.44; Ga 34: 0.34 2.48 0.30; Ga 38: -1.44 -2.03 -1.10; O 98: -0.43 -1.37 -2.51; O 175: 2.07 -0.09 2.09; O 77: 2.10 -0.55 -2.02; Ga 47: -1.69 -1.67 1.76; O 166: -2.53 1.77 0.13; O 167: -0.21 2.34 2.04; Ga 41: -2.59 0.86 -1.52; O 95: -1.20 1.60 -2.58; O 143: -1.46 -0.27 3.00; Ga 36: 3.02 -1.32 -0.66; O 88: 2.23 2.58 0.54; O 107: 2.39 -2.55 0.60; In 8: 0.51 0.50 3.49; O 179: -2.95 -0.95 -1.78; O 119: -3.28 -0.97 1.09; Ga 45: 3.00 1.18 -1.75; O 169: 3.66 0.37 -0.12; Ga 63: 2.15 -1.90 2.37; Ga 12: 3.20 1.23 1.50; O 105: 1.64 1.73 -2.95; In 5: -3.10 0.99 2.08; O 124: 0.08 3.84 -0.94; O 97: 0.64 -2.03 3.39", "about_this_form": ["Its H is bonded as at charge +1, and metals nearby trap the two further electrons. Except in Ga-rich films with no In, such forms nearly always lie over their site's form at +1 in HSE06, even with the Fermi level at the conduction edge.", "The film doesn't go back once this defect is undone, so its changes include a lasting rearrangement."], "atoms": [{"line": "O 1s of atom 134", "is": "a hydroxyl's O", "neighbours_(and_how_many_O_each_metal_has)": "Ga at 1.85 Å (4 O), Ga at 1.97 Å (5 O); H at 1.019 Å", "from_the_defect_Å": 1.02, "in_the_perfect_film": "Ga at 1.85 Å (4 O), Ga at 1.91 Å (5 O), In at 2.11 Å (5 O)", "moved_from_there_Å": 0.23, "initial-state_shift_in_r²SCAN_eV": 0.1, "of_which_the_change_from_the_perfect_film_eV": 0.42, "shift_with_the_hole_eV": {"r²SCAN": 0.63, "LAK": 0.73, "HSE06": 0.63}}, {"line": "In 3d of atom 8", "is": "a metal with a share of the trapped electrons", "neighbours": "O at 2.18, 2.18, 2.45 and 2.53 Å; nearest metal Ga at 2.67 Å", "from_the_defect_Å": 3.57, "in_the_perfect_film": "O at 2.09, 2.10, 2.11, 2.11 and 2.16 Å; nearest metal Ga at 2.90 Å", "moved_from_there_Å": 2.05, "s_electrons_gained_in_r²SCAN": 0.24, "initial-state_shift_in_r²SCAN_eV": 0.04, "of_which_the_change_from_the_perfect_film_eV": 0.04, "shift_with_the_hole_eV": {"r²SCAN": -0.54, "LAK": -0.5, "HSE06": -0.62}}], "other_atoms_within_4_Å": {"columns": "the atom (and its neighbours), its distance from the defect in Å, its initial-state shift in r²SCAN, and the change in that from the perfect film, in eV", "rows": ["O 81 (Ga2, was InGa2) 1.52 -0.55 -0.30", "Ga 62 (5 O) 2.50 0.04 0.11", "Ga 34 (4 O) 2.52 0.01 -0.03", "Ga 38 (4 O) 2.72 0.17 -0.08", "O 98 (Ga3) 2.89 0.00 -0.03", "O 175 (InGa2) 2.95 -0.18 -0.68", "O 77 (Ga3) 2.96 -0.74 -0.04", "Ga 47 (4 O, was 5 O) 2.96 -0.33 -0.06", "O 166 (InGa2) 3.09 -0.07 -0.01", "O 167 (InGa2) 3.12 -0.19 -0.28", "Ga 41 (4 O) 3.12 0.31 0.04", "O 95 (Ga3) 3.26 0.09 -0.10", "O 143 (In2Ga2) 3.35 0.29 0.31", "Ga 36 (4 O) 3.37 0.14 0.03", "O 88 (Ga3) 3.45 -0.07 -0.11", "O 107 (Ga3) 3.55 1.04 -0.09", "O 179 (Ga3) 3.57 0.59 0.01", "O 119 (In2Ga) 3.59 -0.61 0.09", "Ga 45 (5 O) 3.67 0.03 -0.11", "O 169 (Ga3) 3.68 -0.13 -0.05", "Ga 63 (4 O) 3.72 0.07 -0.28", "Ga 12 (5 O) 3.75 -0.21 -0.34", "O 105 (Ga3) 3.80 -0.13 0.00", "In 5 (6 O) 3.86 0.10 0.20", "O 124 (Ga3) 3.96 0.17 -0.21", "O 97 (InGa2, was Ga3) 4.00 -0.21 -0.31"]}, "initial-state_shifts_in_r²SCAN_of_the_cell's_107_O_other_than_a_hydroxyl's": {"mean_change_from_the_perfect_film_of_the_16_within_4_Å_eV": -0.11, "greatest_eV": {"here": 1.04, "at_the_same_sites_in_the_perfect_film": 1.13}, "number_over_+0.8_eV": {"here": 2, "at_the_same_sites_in_the_perfect_film": 2}}, "rough_addition_to_the_shifts_beside_the_defect_if_it_were_alone,_with_no_background_or_free_carriers,_as_a_point_charge_in_the_film's_calculated_static_permittivity_eV": -0.22, "mean_seconds_for_one_hole_on_16_vCPUs,_with_the_last_two_starting_from_r²SCAN's_orbitals": {"the start in PBEsol": 272, "r²SCAN": 457, "LAK": 552, "HSE06": 3354}, "run_times": ["r²SCAN ground state, with core levels and field gradients, in VASP, 2 runs (180 to 181 atoms): 553 to 622 s each on 16 vCPUs (Intel Xeon).", "single points with a core hole in r²SCAN, then LAK, then HSE06, in VASP, 2 runs (181 atoms): 4,085 to 5,190 s each on 16 vCPUs (AMD EPYC).", "LAK ground state, with core levels and field gradients, in VASP (181 atoms): 805 s on 16 vCPUs (AMD EPYC).", "HSE06 ground state, with core levels and field gradients, in VASP (181 atoms): 2,996 s on 16 vCPUs (Intel Xeon)."]}